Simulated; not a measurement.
{"formula": "BiCrWO6", "space_group": "P4_2nm", "property": "lattice thermal conductivity", "of": {"temperature_K": 600}, "method": {"name": "the phonons' Boltzmann equation with three-phonon, four-phonon and isotope scattering but none by spins, and wave-like tunnelling between branches, on forces from r²SCAN+U", "program": "The DFT code, phono3py 4.13 and FourPhonon 1.3, with our own scripts for the force constants", "known_error": "In our test of r²SCAN near 300 K on 7 crystals with such strongly damped phonons, it was typically a factor of 1.4 from the measured value, and mostly too low. None of those was a metal or a magnet, or held hydrogen."}, "notes": ["Cr and W are ordered here on sites with like surroundings, over which a real sample may mix them at random. The conductivity is the ordered model's. Scattering by disorder is left out, so the disordered alloy's may be several times lower, above all where it mixes unlike masses.", "The conductivity is a mean over directions, for the perfect lattice as it is at 0 K, whether or not that survives to this temperature.", "The force constants were fitted to the forces in 40 randomly displaced supercells, with Born charges found by perturbation theory with PBEsol+U, on the crystal as relaxed in that, with a U of 2.8 eV on Cr and 6.2 eV on W.", "The forces are those of the antiferromagnetic state that was calculated, at 0 K. Heat that the spins carry is left out, and so is their scattering of phonons. That scattering would lower the lattice's part, above all where the spins are disordered. In our test at 300 K, MnF₂, MnO and MnTe, and NiO and Fe₂O₃ with a U, came out at 0.7 to 1.4 times their measured conductivities, but Cr₂O₃ at 3.4 times.", "The strongest bonds set the cubic forces' share, which says little of a loosely held atom.", "The carriers' medians are weighted by the heat that each mode carries, and that of the free path needn't be the product of the other two. These medians follow whichever modes still carry the heat, so more scattering can raise them.", "Branches are counted from the lowest at each wavevector.", "The phonons' mesh has 405 wavevectors, and a listed mode's share of the heat is that of all its equivalent wavevectors together. The modes nearest Γ also stand for the longer waves that the mesh misses, so their shares, and those of the lowest frequencies, depend on the mesh. The four-phonon rates are sampled at random, so the lifetime and share of a mode that is scattered mostly that way can be far off.", "Tunnelling between branches is in the conductivity, and is left out of the shares of the heat and of the medians.", "The heat capacity and the diffusivity too are the vibrations' alone.", "Wavevectors q are in the reciprocal axes of the conventional cell.", "The vibrations are calculated without spin–orbit coupling, which can shift them with such heavy atoms.", "The remaining notes are on the crystal's structure and ground state.", "In our tests on oxides, the gap in r²SCAN with a U missed measured ones by 0.5 eV on average, and was about as often too wide as too narrow.", "With spin–orbit coupling a gap in r²SCAN+U is usually too narrow, so it needn't be nearer the real one than the gap without.", "r²SCAN+U can choose the wrong magnetic order, or give one to a crystal that really has none."], "caution": "Some of these results are doubtful; see the notes after them.", "values": {"conductivity_W_per_m_K": 2.3, "conductivity_by_axis_W_per_m_K": {"a": 2.5, "b": 2.5, "c": 1.9}, "isotopically_pure_conductivity_W_per_m_K": 2.3, "conductivity_in_100_nm_grains_W_per_m_K": 2.1, "conductivity_by_axis_within_one_100_nm_grain_W_per_m_K": {"a": 2.3, "b": 2.3, "c": 1.7}, "frequency_below_which_heat_is_carried_in_100_nm_grains_cm-1": {"50%": 69, "90%": 491}, "percent_of_heat_by_the_lowest_three_branches_in_100_nm_grains": 46, "lattice_thermal_diffusivity_mm2_per_s": 0.74, "isochoric_heat_capacity_MJ_per_m3_K": 3.11, "heat_carriers": {"median_free_path_nm": 3.9, "median_speed_km_per_s": 2.3, "median_lifetime_ps": 1.7, "percent_of_heat_capacity_that_carries_half_the_heat": 2.0}, "frequency_below_which_heat_is_carried_cm-1": {"50%": 62, "90%": 445}, "percent_of_heat_by_frequency_cm-1": {"0 to 100": 67, "100 to 200": 10, "200 to 300": 6, "300 to 400": 5, "400 to 500": 4, "500 to 600": 2, "over 600": 5}, "percent_of_heat_by_branch": {"1": 19, "2": 24, "3": 8, "4": 5, "5": 9, "6": 2, "7 to 54": 33}, "modes_that_carry_the_most_heat": [{"branch": 1, "at": "q = (1/9, 0, 0)", "equivalent_wavevectors": 4, "frequency_cm-1": 20, "speed_km_per_s": 2.5, "lifetime_ps": 24, "percent_of_heat": 3.9}, {"branch": 2, "at": "q = (1/9, 1/9, 0)", "equivalent_wavevectors": 4, "frequency_cm-1": 28, "speed_km_per_s": 2.5, "lifetime_ps": 27, "percent_of_heat": 3.6}, {"branch": 5, "at": "q = (0, 0, 1/5)", "equivalent_wavevectors": 2, "frequency_cm-1": 48, "speed_km_per_s": 6.6, "lifetime_ps": 6.8, "percent_of_heat": 3.4}, {"branch": 2, "at": "q = (1/9, 1/9, 1/5)", "equivalent_wavevectors": 8, "frequency_cm-1": 45, "speed_km_per_s": 3.5, "lifetime_ps": 7.2, "percent_of_heat": 3.3}, {"branch": 2, "at": "q = (1/9, 0, 1/5)", "equivalent_wavevectors": 8, "frequency_cm-1": 36, "speed_km_per_s": 3.2, "lifetime_ps": 7.0, "percent_of_heat": 3.0}, {"branch": 1, "at": "q = (1/9, 0, 1/5)", "equivalent_wavevectors": 8, "frequency_cm-1": 33, "speed_km_per_s": 2.8, "lifetime_ps": 8.7, "percent_of_heat": 2.9}, {"branch": 2, "at": "q = (1/9, 0, 0)", "equivalent_wavevectors": 4, "frequency_cm-1": 33, "speed_km_per_s": 3.8, "lifetime_ps": 7.5, "percent_of_heat": 2.8}, {"branch": 1, "at": "q = (0, 0, 1/5)", "equivalent_wavevectors": 2, "frequency_cm-1": 17, "speed_km_per_s": 2.2, "lifetime_ps": 39, "percent_of_heat": 2.1}], "heat_capacity_weighted_anharmonic_linewidth_percent_of_frequency": 6.8, "cubic_forces_at_classical_thermal_displacements_percent_of_harmonic": 20, "four_phonon_percent_of_heat_carrying_phonons_scattering": 19, "tunnelling_percent_of_conductivity": 40}, "structure": {"cell": {"a": 4.826, "c": 9.546}, "sites": [["Bi", "2a", 0, 0, 0], ["Cr", "2a", 0, 0, 0.3264], ["W", "2a", 0, 0, 0.6625], ["O", "4c", 0.1691, 0.1691, 0.4958], ["O", "4c", 0.2074, 0.2074, 0.7929], ["O", "4c", 0.2154, 0.2154, 0.1778]], "relaxed_in": "r²SCAN+U (U = 1 eV on Cr and 3 eV on W)", "starting_structure": "a calculated one from the Alexandria database"}, "ground_state": {"method": "r²SCAN+U", "program": "dft", "energy_above_hull_meV_per_atom": 111, "magnetic_order": "antiferromagnetic"}, "notes_on_the_results": {"notes": ["The conductivity would be 18% higher without four-phonon scattering, and 1% lower in the relaxation-time approximation.", "Our own correction for the longest sound waves, which phono3py's mesh samples poorly, gives 7% of the conductivity.", "The grains' walls are taken to scatter every phonon. The conductivity in grains includes 0.93 W/(m K) of tunnelling, which was calculated again with the walls' scattering added to the modes' widths. The values by axis within one grain include tunnelling.", "Tunnelling isn't calculated again for the mean values without four-phonon scattering and with one isotope of each element, but is held at 0.93 W/(m K).", "By the fitted force constants, the lowest optical mode at Γ is 46 cm⁻¹, moving the atoms mostly perpendicular to c, with 76% of its kinetic energy on Bi and 18% on W; and the lowest mode of the waves that double the cell, at Z, is 30 cm⁻¹, moving the atoms mostly perpendicular to c, with 59% of its kinetic energy on Bi, 25% on W and 11% on O. Under 40 cm⁻¹ the fit can be off by tens of cm⁻¹, and can hide a weak instability. A mode can be low because its atoms are heavy, so these shares needn't show which atom is held most loosely.", "At 600 K its phonons are strongly damped. Heat then also shifts their frequencies, which is left out, and can change the value by a third or more.", "A separate calculation of its harmonic spectrum, by frozen waves, found no imaginary mode at its own wavevectors.", "The remaining notes are on the crystal's structure and ground state.", "The ground state's band edges weren't searched for again with spin–orbit coupling, so its gap with that may be too wide."]}, "run_times": {"this_property": ["Drawing of randomly displaced supercells: 2 s on 4 vCPUs (AMD EPYC).", "r²SCAN+U single point, 44 runs (spin-polarised): from 30 s (144 atoms, 2 k-points) to 2.9 min (180 atoms, 6 k-points) on 16 vCPUs (AMD EPYC), summing to 41 min.", "PBEsol+U single point (36 atoms, 32 k-points, spin-polarised): 31 s on 4 vCPUs (AMD EPYC).", "PBEsol+U single point (36 atoms, 100 k-points, spin-polarised): 19 s on 16 vCPUs (AMD EPYC).", "PBEsol+U relaxation (36 atoms, 32 k-points, spin-polarised, 6 steps): 19 s on 16 vCPUs (AMD EPYC).", "PBEsol+U single point with band energies, 3 runs (36 atoms, 100 k-points, spin-polarised): from 43 s (bands at 25 k-points) to 58 s (bands at 40 k-points) on 16 vCPUs (AMD EPYC), summing to 2.5 min.", "PBEsol+U DFPT permittivity and Born charges with their ground state (36 atoms, 32 k-points, further k-points of its own for the field's response, spin-polarised): 2.4 min on 16 vCPUs (AMD EPYC).", "phono3py and FourPhonon, phonon Boltzmann transport with three-phonon scattering and randomly sampled four-phonon processes, after a fit of force constants to given forces (18 atoms, 405 three-phonon q-points): 2.7 min on 16 vCPUs (AMD EPYC).", "Together these used 13 vCPU-hours."]}}